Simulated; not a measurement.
{"series": "Permittivity and gap: rutile TiO₂ with 1 Al for Ti and 1 F for O in 8 formula units, in the lowest arrangement found, as a (hkl) film clamped to the lattice of MoO₂", "what_changes": "the film's plane", "about": "These values are gathered from the members' own records, and the series may have further members that aren't given here. A pair of members is compared in the methods that have both. The methods disagree on it if two put it in opposite orders, each by more than any stated margin, and it's otherwise too close to tell if one is within that margin. Signs are counted likewise. A percentage is null where the mean size is within the margin. Agreement between methods doesn't show that they're right.", "quantities": [{"quantity": "1000 over the static permittivity normal to the film", "methods_and_checks": ["DFT in VASP at 0 K, in small ordered cells, from structures that the learned potential PET-MAD proposed. Each functional has its own relaxations. A ferroelectric cell's permittivity is that of one frozen domain. So a dopant or strain that makes it more polar can lower it here, and yet raise it at room temperature, by bringing the Curie point nearer. No such permittivity has a check against measurements. Of the checks against measurements that bear on such cells, r²SCAN+rVV10 passed 1 and missed 4, as the members' records say. It missed the check of changes with doping and alloying. A doped cell is one arrangement in one shape of cell, either of which can decide the sign of a change. Undoped rutile TiO₂ is much too soft here. Its permittivity in r²SCAN+rVV10 is about 270 along a and 440 along c, against a measured 90 and 167 at room temperature, and 115 and 251 at 4 K (Samara and Peercy). So it probably turns polar too readily with strain or dopants. In PBEsol even the stress-free crystal distorts, by its vibration at (½, ½, ¼), which the real one doesn't."], "members": [{"member": "(101)", "note": "By formal charges, its ions' shifts give a polarisation in µC/cm² of 8.7 in r²SCAN+rVV10, 17.7 in PBEsol and 14.4 in the LDA. Its own record lists a doubt.", "r²SCAN+rVV10": 8.8, "PBEsol": 10.6, "LDA": 7.2}, {"member": "(110)", "note": "By formal charges, its ions' shifts give a polarisation in µC/cm² of 11.2 in r²SCAN+rVV10, 11 in PBEsol and 10.3 in the LDA. Its own record lists a doubt.", "r²SCAN+rVV10": 21.2, "PBEsol": 18.2, "LDA": 22.2}], "agreement": {"margin": 0.4, "all methods": {"on_each_member's_sign": {"agree": 2, "disagree": 0}, "on_each_pair's_order": {"agree": 1, "disagree": 0}}, "PBEsol against r²SCAN+rVV10": {"on_each_member's_sign": {"agree": 2, "disagree": 0}, "on_each_pair's_order": {"agree": 1, "disagree": 0}, "mean_difference": -0.6, "mean_absolute_difference_as_percent_of_the_mean_size": 16.0, "mean_absolute_difference_in_changes_between_members_as_percent_of_their_mean_size": 38.7}, "LDA against r²SCAN+rVV10": {"on_each_member's_sign": {"agree": 2, "disagree": 0}, "on_each_pair's_order": {"agree": 1, "disagree": 0}, "mean_difference": -0.3, "mean_absolute_difference_as_percent_of_the_mean_size": 8.7, "mean_absolute_difference_in_changes_between_members_as_percent_of_their_mean_size": 21.0}}}, {"quantity": "1000 over the mean static permittivity", "methods_and_checks": ["DFT in VASP at 0 K, in small ordered cells, from structures that the learned potential PET-MAD proposed. Each functional has its own relaxations. A ferroelectric cell's permittivity is that of one frozen domain. So a dopant or strain that makes it more polar can lower it here, and yet raise it at room temperature, by bringing the Curie point nearer. No such permittivity has a check against measurements. Of the checks against measurements that bear on such cells, r²SCAN+rVV10 passed 1 and missed 4, as the members' records say. It missed the check of changes with doping and alloying. A doped cell is one arrangement in one shape of cell, either of which can decide the sign of a change. Undoped rutile TiO₂ is much too soft here. Its permittivity in r²SCAN+rVV10 is about 270 along a and 440 along c, against a measured 90 and 167 at room temperature, and 115 and 251 at 4 K (Samara and Peercy). So it probably turns polar too readily with strain or dopants. In PBEsol even the stress-free crystal distorts, by its vibration at (½, ½, ¼), which the real one doesn't."], "members": [{"member": "(101)", "note": "By formal charges, its ions' shifts give a polarisation in µC/cm² of 8.7 in r²SCAN+rVV10, 17.7 in PBEsol and 14.4 in the LDA. Its own record lists a doubt.", "r²SCAN+rVV10": 6.4, "PBEsol": 8.7, "LDA": 3.5}, {"member": "(110)", "note": "By formal charges, its ions' shifts give a polarisation in µC/cm² of 11.2 in r²SCAN+rVV10, 11 in PBEsol and 10.3 in the LDA. Its own record lists a doubt.", "r²SCAN+rVV10": 19.6, "PBEsol": 17.0, "LDA": 17.6}], "agreement": {"margin": 0.4, "all methods": {"on_each_member's_sign": {"agree": 2, "disagree": 0}, "on_each_pair's_order": {"agree": 1, "disagree": 0}}, "PBEsol against r²SCAN+rVV10": {"on_each_member's_sign": {"agree": 2, "disagree": 0}, "on_each_pair's_order": {"agree": 1, "disagree": 0}, "mean_difference": -0.15, "mean_absolute_difference_as_percent_of_the_mean_size": 18.8, "mean_absolute_difference_in_changes_between_members_as_percent_of_their_mean_size": 37.1}, "LDA against r²SCAN+rVV10": {"on_each_member's_sign": {"agree": 2, "disagree": 0}, "on_each_pair's_order": {"agree": 1, "disagree": 0}, "mean_difference": -2.45, "mean_absolute_difference_as_percent_of_the_mean_size": 18.8, "mean_absolute_difference_in_changes_between_members_as_percent_of_their_mean_size": 6.8}}}, {"quantity": "the permittivity between fields of ±1 MV/cm normal to the film", "methods_and_checks": ["DFT in VASP at 0 K, in small ordered cells, from structures that the learned potential PET-MAD proposed. Each functional has its own relaxations. Of the checks against measurements that bear on such cells, r²SCAN+rVV10 passed none and missed 1, as the members' records say. A doped cell is one arrangement in one shape of cell, either of which can decide the sign of a change."], "members": [{"member": "(101)", "note": "Its own record lists a doubt.", "r²SCAN+rVV10": 109.0, "PBEsol": 96.5, "LDA": 122.0}, {"member": "(110)", "note": "Its own record lists a doubt.", "r²SCAN+rVV10": 47.2, "PBEsol": 55.6, "LDA": 44.8}], "agreement": {"margin": 2.9, "all methods": {"on_each_member's_sign": {"agree": 2, "disagree": 0}, "on_each_pair's_order": {"agree": 1, "disagree": 0}}, "PBEsol against r²SCAN+rVV10": {"on_each_member's_sign": {"agree": 2, "disagree": 0}, "on_each_pair's_order": {"agree": 1, "disagree": 0}, "mean_difference": -2.05, "mean_absolute_difference_as_percent_of_the_mean_size": 13.4, "mean_absolute_difference_in_changes_between_members_as_percent_of_their_mean_size": 33.8}, "LDA against r²SCAN+rVV10": {"on_each_member's_sign": {"agree": 2, "disagree": 0}, "on_each_pair's_order": {"agree": 1, "disagree": 0}, "mean_difference": 5.3, "mean_absolute_difference_as_percent_of_the_mean_size": 9.9, "mean_absolute_difference_in_changes_between_members_as_percent_of_their_mean_size": 24.9}}}, {"quantity": "the gap, in eV", "methods_and_checks": ["DFT in VASP at 0 K, in small ordered cells, from structures that the learned potential PET-MAD proposed. Each functional has its own relaxations, but for the hybrids and any G₀W₀, which are on the r²SCAN+rVV10 structures. Of the checks against measurements that bear on such cells, HSE06 passed 1 and missed none, as the members' records say. A doped cell is one arrangement in one shape of cell, either of which can decide the sign of a change."], "members": [{"member": "(101)", "note": "Its own record lists a doubt.", "r²SCAN+rVV10": 2.61, "PBEsol": 2.31, "LDA": 2.21, "HSE06": 3.81, "dielectric-dependent hybrid": 3.72}, {"member": "(110)", "note": "Its own record lists a doubt.", "r²SCAN+rVV10": 2.7, "PBEsol": 2.31, "LDA": 2.25, "HSE06": 3.89, "dielectric-dependent hybrid": 3.82}], "agreement": {"margin": 0.02, "all methods": {"on_each_member's_sign": {"agree": 2, "disagree": 0}, "on_each_pair's_order": {"agree": 0, "disagree": 0, "too_close_to_tell": 1}}, "PBEsol against r²SCAN+rVV10": {"on_each_member's_sign": {"agree": 2, "disagree": 0}, "on_each_pair's_order": {"agree": 0, "disagree": 0, "too_close_to_tell": 1}, "mean_difference": -0.345, "mean_absolute_difference_as_percent_of_the_mean_size": 13.0, "mean_absolute_difference_in_changes_between_members_as_percent_of_their_mean_size": 100.0}, "LDA against r²SCAN+rVV10": {"on_each_member's_sign": {"agree": 2, "disagree": 0}, "on_each_pair's_order": {"agree": 1, "disagree": 0}, "mean_difference": -0.425, "mean_absolute_difference_as_percent_of_the_mean_size": 16.0, "mean_absolute_difference_in_changes_between_members_as_percent_of_their_mean_size": 55.6}, "HSE06 against r²SCAN+rVV10": {"on_each_member's_sign": {"agree": 2, "disagree": 0}, "on_each_pair's_order": {"agree": 1, "disagree": 0}, "mean_difference": 1.2, "mean_absolute_difference_as_percent_of_the_mean_size": 45.0, "mean_absolute_difference_in_changes_between_members_as_percent_of_their_mean_size": 11.1}, "dielectric-dependent hybrid against r²SCAN+rVV10": {"on_each_member's_sign": {"agree": 2, "disagree": 0}, "on_each_pair's_order": {"agree": 1, "disagree": 0}, "mean_difference": 1.11, "mean_absolute_difference_as_percent_of_the_mean_size": 42.0, "mean_absolute_difference_in_changes_between_members_as_percent_of_their_mean_size": 11.1}}}]}